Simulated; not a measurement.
{"material": "amorphous SiO₂/largely crystalline HfO₂ with an oxide layer of 50% P and 50% U", "family": "dipole layers between amorphous silica and largely crystalline hafnia", "design": {"dopant": "U", "codopant": "P", "share": 50}, "added_cations_1e14_per_cm2": {"P": 3.63, "U": 3.63}, "method": "Learned potentials made this structure. NEP89 quenched the two films, and PET-MAD relaxed them, and then, with every mass set to 25 u, melted the middle of the stack at 5000 K, held it at 3200 K for 4.5 ps, cooled it to 1400 K in 9 ps and then to 100 K, and relaxed it. r²SCAN at 500 eV (PAW, Γ point, dipole correction) then relaxed it for up to 12 steps, towards 0.12 eV/Å. Atoms tagged 0 stayed where the potentials put them, and those tagged 2 moved as one body. The undoped stacks' and crystalline oxides' values were calculated beforehand in the DFT code, with the same PAW files. A threshold shift is the vacuum step of a blank, which is the same stack with a layer of HfO₂, less this stack's. In trials with P alone, no chain of bonds joined the silica to the hafnia in 3 of 16 cells. The shift of such a cell is that of two separate faces with the oxide between them, and not of a bonded gate stack.", "check_against_measurements": "This method missed its check: for six elements, differences between mean shifts were 0.32 V off, where 0.25 was allowed and predicting no change gives 0.44. That supports a large change's direction, and not its size. The other quantities are unchecked. No measured shift was compared for P. No measured shift was compared for U.", "limits": "There is no silicon channel, gate metal or fixed charge, and the layer was put at the interface by hand. The potentials have no explicit long-range electrostatics. PET-MAD's energies favour large dipoles more than r²SCAN's do, so it probably exaggerates differences between layers. The slab's free faces can set its gap. The melt's height is fixed by an assumed volume for each oxide, which the added thickness mostly repeats.", "note": "This is one small glass. Its step scatters from glass to glass by 0.6 to 1.2 V, depending on the layer, so only the mean of many is a prediction. A state's shares are as the DFT code divides it among the atoms, and another division would give other shares.", "zero_of_the_shifts": "The blank only adds HfO₂ to HfO₂, which should shift nothing, yet its vacuum step lies 0.26 ± 0.05 V from that of the stack with no layer, for an unknown cause. So the zero of these shifts is unsure by about that much, and those from the blank were mostly more negative than the measured ones.", "threshold_shift_of_all_cells_V": {"mean": -0.467, "standard_error": 0.073, "cells": 119, "mean_from_the_stack_with_no_layer": -0.19}, "r2SCAN": {"vacuum_step_hafnia_less_silica_eV": -0.138, "slab_gap_eV": 0.96, "highest_filled_state_shares": {"O": 0.95, "Si": 0.0, "Hf": 0.05, "P": 0.0, "U": 0.0}, "lowest_empty_state_shares": {"O": 0.09, "Si": 0.0, "Hf": 0.0, "P": 0.0, "U": 0.9}, "threshold_shift_V": -0.636, "largest_force_left_eV_per_angstrom": 0.353, "dopants": {"P": {"effective_coordination_number": 3.87, "oxygen_bond_angstrom": 1.536, "share_of_its_oxygens_on_Si": 0.25, "share_of_its_oxygens_on_Hf": 0.5}, "U": {"effective_coordination_number": 4.1, "oxygen_bond_angstrom": 1.982, "share_of_its_oxygens_on_Si": 0.0, "share_of_its_oxygens_on_Hf": 0.76}}, "Si_O_Si_bridges": 46, "oxygens_on_one_Si": 4, "O_O_bonds": 0}, "structure_from_the_learned_potentials": {"cell_angstrom": [10.5, 10.5, 31.0], "elements": "O O O O O O Si O O O O Si O Si O O O O O O Si Si O O O Si O O Si Si O O Si O O O Si Si O O O Si O Si O Si O O O O O Si Si Si O O Si Si O Si O Si O Si O O O Si O O O Si O O O Hf O O O Hf Hf Hf O O O Hf Hf O O O O O O O O O O O Hf O O Hf O Hf O Hf O O Hf Hf O O Hf O O Hf Hf Hf O O O O O Hf Hf Hf O O O O O O Hf O O O Hf Hf O O Hf Hf O O P O O O O P O O U O P O O O O O U O O O O O O U O P O U O O", "tags": "100011010110110101000100011010111101001101001011100110001101101100100010121122221211212212122221111112212112212121122112222121111212211211122212111111111111111111111111111111", "positions_angstrom": [[10.073, 7.834, 10.337], [0.661, 9.747, 8.397], [6.392, 0.08, 6.133], [7.056, 6.276, 8.022], [9.464, 1.456, 12.142], [6.667, 4.443, 9.996], [3.548, 4.322, 8.644], [1.237, 10.11, 12.86], [1.014, 5.761, 5.774], [2.068, 8.848, 10.642], [7.588, 4.837, 12.583], [2.032, 4.522, 6.073], [4.951, 6.827, 11.643], [6.721, 9.42, 10.144], [0.21, 8.219, 6.279], [8.752, 2.212, 9.711], [8.786, 9.761, 7.122], [3.727, 5.358, 9.855], [6.623, 9.384, 8.547], [3.448, 2.837, 9.292], [7.683, 5.137, 8.953], [4.946, 8.372, 12.085], [4.848, 4.446, 7.675], [6.923, 8.059, 6.197], [3.56, 4.6, 5.422], [10.258, 6.353, 9.741], [5.092, 4.224, 11.944], [0.083, 6.417, 8.186], [1.629, 10.064, 9.656], [8.781, 2.547, 8.147], [7.538, 8.145, 10.719], [2.878, 5.371, 12.342], [2.021, 8.795, 12.281], [3.558, 8.778, 12.797], [0.452, 0.403, 6.019], [7.212, 1.977, 17.421], [10.4, 6.648, 6.576], [6.131, 1.59, 6.7], [0.88, 5.624, 10.65], [8.957, 7.004, 12.664], [1.228, 3.154, 5.624], [1.365, 5.843, 12.183], [7.602, 1.926, 7.259], [0.953, 1.858, 6.585], [9.41, 9.491, 12.096], [5.069, 4.354, 6.068], [8.822, 5.676, 9.978], [5.249, 9.318, 10.812], [7.057, 2.481, 11.735], [2.431, 1.623, 7.195], [10.278, 2.245, 7.64], [10.477, 0.195, 11.977], [8.214, 1.582, 11.095], [3.51, 1.493, 8.387], [5.62, 2.829, 5.748], [5.017, 1.381, 7.853], [8.251, 5.89, 13.573], [6.64, 4.011, 11.579], [8.871, 6.285, 6.089], [4.174, 5.432, 11.411], [0.693, 0.539, 10.549], [7.275, 6.494, 6.431], [7.588, 4.416, 17.009], [8.961, 8.102, 11.482], [2.263, 4.556, 7.685], [8.531, 4.134, 8.015], [7.493, 0.222, 10.645], [10.399, 9.663, 6.952], [6.222, 5.468, 5.676], [3.064, 0.186, 9.196], [1.283, 7.394, 12.659], [7.186, 9.444, 7.012], [7.454, 1.641, 21.944], [3.923, 10.278, 25.566], [7.64, 8.62, 20.455], [9.249, 7.645, 21.424], [9.16, 2.631, 23.565], [7.419, 7.837, 25.521], [7.425, 10.28, 25.569], [5.67, 3.878, 25.149], [5.669, 2.334, 21.362], [7.422, 1.22, 24.044], [0.624, 1.256, 21.857], [4.923, 4.266, 18.41], [3.921, 2.585, 25.516], [9.007, 1.051, 18.38], [3.926, 6.465, 24.043], [9.172, 0.101, 23.755], [0.444, 0.712, 17.724], [3.92, 5.028, 25.574], [3.988, 6.536, 16.737], [2.166, 2.624, 23.563], [0.426, 5.024, 25.578], [9.167, 7.878, 23.563], [5.674, 0.102, 23.752], [5.495, 9.608, 17.907], [1.763, 10.086, 20.392], [2.702, 9.733, 15.475], [2.253, 2.974, 21.356], [5.609, 6.907, 19.547], [0.169, 3.734, 21.426], [5.675, 9.13, 25.141], [5.668, 2.628, 23.561], [1.127, 2.799, 17.593], [7.42, 5.029, 25.578], [0.873, 9.23, 18.486], [3.478, 0.916, 17.932], [0.416, 2.582, 25.519], [9.169, 3.879, 25.153], [5.827, 7.773, 21.41], [5.674, 5.349, 23.759], [3.752, 1.326, 21.725], [7.422, 6.468, 24.049], [4.256, 6.57, 21.809], [8.438, 9.698, 17.941], [2.176, 9.127, 25.141], [0.426, 6.462, 24.046], [1.996, 6.214, 17.098], [6.856, 4.019, 21.046], [2.182, 7.874, 23.557], [7.415, 2.586, 25.521], [3.929, 7.835, 25.514], [9.174, 5.352, 23.766], [0.683, 5.78, 20.049], [3.922, 1.216, 24.041], [4.053, 5.533, 20.112], [4.224, 3.74, 21.098], [8.905, 2.502, 19.755], [10.473, 9.301, 21.983], [0.431, 7.833, 25.513], [1.028, 7.879, 17.078], [2.174, 5.346, 23.756], [9.173, 9.131, 25.146], [2.231, 4.927, 20.954], [7.492, 6.679, 22.018], [0.424, 10.274, 25.572], [7.05, 8.526, 18.597], [3.763, 0.162, 19.894], [5.288, 1.564, 19.534], [2.17, 0.098, 23.752], [0.421, 1.214, 24.046], [2.172, 3.878, 25.149], [0.327, 6.52, 21.951], [5.675, 7.877, 23.557], [0.429, 10.433, 21.119], [1.208, 5.802, 15.24], [1.892, 2.476, 19.468], [9.938, 0.0, 19.945], [7.212, 6.984, 17.336], [6.732, 8.238, 14.551], [6.186, 8.613, 13.127], [2.888, 3.224, 16.838], [5.897, 5.718, 16.698], [0.017, 7.771, 19.653], [8.026, 2.997, 16.503], [2.534, 6.413, 19.064], [0.507, 4.783, 13.083], [5.506, 8.215, 15.472], [9.289, 5.292, 14.688], [0.503, 3.426, 15.283], [4.038, 9.652, 16.637], [9.144, 5.532, 20.263], [5.211, 4.209, 15.821], [0.801, 4.77, 18.073], [7.021, 6.609, 14.448], [4.942, 1.148, 15.997], [7.873, 2.818, 15.058], [4.778, 2.5, 17.376], [4.97, 9.432, 20.73], [0.288, 4.746, 14.645], [2.904, 9.159, 18.448], [8.738, 3.715, 21.351], [9.45, 2.691, 17.126], [7.927, 8.975, 14.933]]}, "structure_after_r2SCAN": {"cell_angstrom": [10.5, 10.5, 31.0], "elements": "O O O O O O Si O O O O Si O Si O O O O O O Si Si O O O Si O O Si Si O O Si O O O Si Si O O O Si O Si O Si O O O O O Si Si Si O O Si Si O Si O Si O Si O O O Si O O O Si O O O Hf O O O Hf Hf Hf O O O Hf Hf O O O O O O O O O O O Hf O O Hf O Hf O Hf O O Hf Hf O O Hf O O Hf Hf Hf O O O O O Hf Hf Hf O O O O O O Hf O O O Hf Hf O O Hf Hf O O P O O O O P O O U O P O O O O O U O O O O O O U O P O U O O", "tags": "100011010110110101000100011010111101001101001011100110001101101100100010121122221211212212122221111112212112212121122112222121111212211211122212111111111111111111111111111111", "positions_angstrom": [[9.99, 7.84, 10.348], [0.661, 9.747, 8.397], [6.392, 0.08, 6.133], [7.056, 6.276, 8.022], [9.412, 1.524, 12.112], [6.63, 4.497, 9.995], [3.548, 4.322, 8.644], [1.115, 10.135, 12.81], [1.014, 5.761, 5.774], [1.99, 8.857, 10.624], [7.34, 5.122, 12.607], [2.032, 4.522, 6.073], [4.767, 6.873, 11.686], [6.613, 9.482, 10.149], [0.21, 8.219, 6.279], [8.698, 2.181, 9.698], [8.786, 9.761, 7.122], [3.653, 5.377, 9.852], [6.623, 9.384, 8.547], [3.448, 2.837, 9.292], [7.683, 5.137, 8.953], [4.801, 8.436, 12.062], [4.848, 4.446, 7.675], [6.923, 8.059, 6.197], [3.56, 4.6, 5.422], [10.224, 6.371, 9.744], [4.988, 4.242, 11.906], [0.083, 6.417, 8.186], [1.615, 10.096, 9.645], [8.781, 2.547, 8.147], [7.441, 8.212, 10.715], [2.758, 5.326, 12.364], [1.907, 8.825, 12.257], [3.43, 8.881, 12.801], [0.452, 0.403, 6.019], [6.466, 2.82, 17.463], [10.4, 6.648, 6.576], [6.131, 1.59, 6.7], [0.813, 5.635, 10.68], [8.806, 7.185, 12.742], [1.228, 3.154, 5.624], [1.263, 5.858, 12.22], [7.602, 1.926, 7.259], [0.953, 1.858, 6.585], [9.307, 9.6, 11.967], [5.069, 4.354, 6.068], [8.803, 5.673, 9.986], [5.114, 9.315, 10.744], [7.101, 2.656, 11.802], [2.431, 1.623, 7.195], [10.278, 2.245, 7.64], [10.408, 0.264, 11.902], [8.122, 1.646, 11.107], [3.51, 1.493, 8.387], [5.62, 2.829, 5.748], [5.017, 1.381, 7.853], [7.99, 6.133, 13.655], [6.562, 4.141, 11.599], [8.871, 6.285, 6.089], [4.049, 5.45, 11.425], [0.69, 0.61, 10.511], [7.275, 6.494, 6.431], [7.093, 5.235, 17.122], [8.862, 8.164, 11.468], [2.263, 4.556, 7.685], [8.531, 4.134, 8.015], [7.262, 0.34, 10.704], [10.399, 9.663, 6.952], [6.222, 5.468, 5.676], [3.064, 0.186, 9.196], [1.207, 7.419, 12.662], [7.186, 9.444, 7.012], [6.539, 2.064, 21.966], [3.035, 10.754, 25.592], [6.763, 9.257, 20.623], [8.383, 8.203, 21.452], [8.271, 3.107, 23.59], [6.531, 8.314, 25.546], [6.537, 10.756, 25.594], [4.782, 4.355, 25.174], [4.815, 2.837, 21.404], [6.534, 1.696, 24.069], [-0.169, 1.685, 21.846], [4.378, 4.91, 18.542], [3.032, 3.061, 25.541], [8.262, 1.635, 18.402], [3.037, 6.941, 24.068], [8.284, 0.577, 23.78], [-0.327, 1.129, 17.706], [3.032, 5.504, 25.6], [3.38, 7.179, 16.935], [1.277, 3.101, 23.589], [-0.463, 5.501, 25.604], [8.279, 8.355, 23.589], [4.786, 0.578, 23.777], [4.598, 10.44, 17.581], [0.976, 10.47, 20.374], [1.791, 10.579, 15.35], [1.428, 3.467, 21.448], [4.74, 7.472, 19.686], [-0.656, 4.163, 21.478], [4.787, 9.606, 25.166], [4.78, 3.104, 23.586], [0.562, 3.227, 17.629], [6.532, 5.506, 25.604], [0.111, 9.649, 18.435], [2.51, 1.75, 17.699], [-0.473, 3.059, 25.545], [8.281, 4.356, 25.179], [4.961, 8.368, 21.501], [4.786, 5.825, 23.784], [2.937, 1.791, 21.706], [6.534, 6.944, 24.074], [3.359, 7.156, 21.876], [7.184, 10.56, 18.135], [1.288, 9.603, 25.167], [-0.462, 6.938, 24.072], [1.436, 6.573, 17.227], [6.032, 4.496, 21.124], [1.293, 8.35, 23.582], [6.527, 3.062, 25.547], [3.041, 8.312, 25.54], [8.285, 5.829, 23.792], [-0.185, 6.281, 20.044], [3.034, 1.692, 24.067], [3.234, 6.066, 20.24], [3.389, 4.289, 21.264], [8.08, 2.938, 19.861], [9.651, 9.78, 21.99], [-0.458, 8.309, 25.539], [0.383, 8.223, 17.111], [1.286, 5.823, 23.782], [8.285, 9.607, 25.172], [1.368, 5.376, 20.907], [6.58, 7.22, 22.018], [-0.465, 10.75, 25.598], [5.857, 9.387, 18.895], [2.809, 0.882, 19.711], [4.366, 2.246, 19.451], [1.282, 0.575, 23.778], [-0.467, 1.691, 24.071], [1.283, 4.354, 25.174], [-0.618, 6.961, 21.954], [4.787, 8.353, 23.582], [-0.36, 10.876, 21.091], [0.923, 6.068, 15.284], [1.242, 2.753, 19.583], [9.169, 0.448, 19.901], [6.397, 7.834, 17.669], [6.418, 8.509, 14.594], [6.024, 8.753, 13.086], [2.261, 4.27, 17.157], [5.313, 6.483, 16.881], [-0.839, 8.246, 19.652], [7.408, 3.782, 16.607], [1.757, 7.004, 19.174], [0.355, 4.884, 13.174], [5.101, 8.436, 15.385], [9.065, 5.507, 14.716], [0.197, 3.675, 15.44], [3.194, 10.48, 16.399], [8.291, 5.893, 20.241], [4.672, 4.954, 15.962], [0.1, 5.162, 18.207], [6.849, 6.914, 14.58], [4.145, 2.002, 15.919], [7.248, 3.618, 15.158], [4.111, 3.263, 17.412], [4.246, 10.044, 20.3], [0.039, 4.978, 14.714], [2.131, 9.92, 18.232], [7.921, 4.207, 21.42], [8.8, 3.314, 17.213], [7.504, 9.377, 15.024]]}, "run_times": ["melt and quench of 2 cells with the learned potential PET-MAD, 64 runs (174 atoms): 2,369 to 5,615 s each on 4 vCPUs (AMD EPYC, Intel Xeon).", "r²SCAN relaxation, 128 runs (174 atoms): 483 to 8,116 s each on 16 vCPUs (AMD EPYC, Intel Xeon).", "HSE06 single point, 4 runs (174 atoms): 619 to 844 s each on 16 vCPUs (AMD EPYC)."]}